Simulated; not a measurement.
{"formula": "PdGa6", "space_group": "Cmcm", "property": "Bader charges", "method": {"name": "r²SCAN, with Bader's analysis of the density", "program": "our DFT code", "known_error": "In our tests on over 100 crystals, our DFT code's and VASP's mean charges of an element differed by 0.01 e in the median, and by about 0.3 e at most, in perchlorates, where our DFT code's match a calculation with all the electrons."}, "notes": ["A Bader charge is not an oxidation state: in a salt it's usually smaller, and in an alloy it also counts how the atoms share the space.", "Our own script averages the atoms' charges, and gives any maximum of the density on a bond between two like atoms of a non-metal or metalloid to those atoms.", "Electrons between the atoms, as in an electride, count as an atom's unless the density has a maximum there."], "values": {"mean_charges_e": {"Pd": -0.82, "Ga": 0.14}, "mean_basin_volumes_Å3": {"Pd": 19.3, "Ga": 17.3}}, "structure": {"cell": {"a": 6.9, "b": 8.66, "c": 8.226}, "sites": [["Pd", "4c", 0, 0.1065, 0.25], ["Ga", "8e", 0.2003, 0, 0], ["Ga", "8f", 0, 0.3101, 0.0171], ["Ga", "8g", 0.1995, 0.7975, 0.25]], "relaxed_in": "r²SCAN", "starting_structure": "a calculated one from the Alexandria database"}, "ground_state": {"method": "r²SCAN", "program": "our DFT code", "energy_above_hull_meV_per_atom": 64, "magnetic_order": "none"}, "run_times": {"this_property": ["Our DFT code, r²SCAN single point with Bader charges (14 atoms, 360 k-points): 12 s on 16 vCPUs (AMD EPYC)."]}}